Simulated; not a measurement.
{"formula": "MgSnO3", "space_group": "R3c", "property": "point defect", "of": {"defect": "Sb on Sn's site"}, "method": {"name": "HSE06 supercell at one k-point, with the atoms held where r²SCAN left them after a search in PBEsol, and corrected for its size", "program": "VASP 6.6.1, with our DFT code for the band gap and the permittivities, and pydefect 0.10.1 for the correction", "known_error": "Twenty donors' levels were 0.13 eV from measured ones on average, but the eight deeper than 0.1 eV were 0.3 off and the worst 1.2."}, "notes": ["Charges from +1 to −1 were calculated, in a supercell of 80 atoms whose images lie 10.5 Å apart. There, at one mean-value k-point, away from Γ, VASP relaxed nine defect structures with PBEsol, and then, with r²SCAN, the best at each charge that the defect held. A relaxation stops, often at its first step in the second functional, once it is predicted to gain under 4 meV more in the first or 8 meV in the second, and that gain is counted. One that runs out of steps may have up to 50 meV left. The size correction (after Kumagai and Oba) uses a static permittivity of 9.7 to 12.4 by axis.", "Only the nearest neighbours are listed, so longer bonds may be left out.", "The remaining notes are on the crystal's structure and ground state.", "The gap in r²SCAN is typically 20 to 30% too narrow, by our tests."], "caution": "Some of these results are doubtful; see the notes after them.", "structure": {"cell": {"a": 5.238, "c": 14.04}, "sites": [["Mg", "6a", 0, 0, 0], ["Sn", "6a", 0, 0, 0.2091], ["O", "18b", 0.0355, 0.3635, 0.2741]], "relaxed_in": "r²SCAN", "starting_structure": "a calculated one from the Alexandria database"}, "values": {"host_band_gap_eV": 4.14, "stable_charges": [1, 0], "further_charges_may_be_stable": true, "transition_levels": [{"charges": "+1/0", "above_valence_band_eV": null, "below_conduction_band_eV": null}]}, "ground_state": {"method": "r²SCAN", "program": "our DFT code", "energy_above_hull_meV_per_atom": 6, "magnetic_order": "none"}, "notes_on_the_results": {"notes": ["VASP then ran HSE06 on two of the defect's structures and on the perfect cell, with the atoms held. Those are the states that were stable in r²SCAN or might become so, and the hybrid hasn't tested any other charge. The valence-band top is the perfect cell's highest level, moved by r²SCAN's step from its k-point to the true top, and the gap of 4.1 eV is HSE06's by our DFT code. These values leave out spin–orbit coupling, which hardly changes the ground state's gap.", "As the Fermi level rises through the gap, the defect's charge goes from +1 to 0. (+1/0) isn't settled: at a charge of 0, the study in r²SCAN, with self-interaction taken out, traps its electron, and the hybrid binds it less than that study does, and by under 0.6 eV if at all, on a structure from that study. It isn't known whether the defect can turn negative.", "Counting from the valence-band top, the study from r²SCAN's energies, in the same gap, has (+1/0) at 3.77 eV. That study's energy at a charge of 0 isn't plain r²SCAN's, whose self-interaction tends to spread a carrier. The trapped electron's energy is taken from its orbital, as calculated in the same structure without that carrier. Not all of that study's levels are settled.", "At a charge of +1, it has 6 O at 1.98 to 2.05 Å, where Sn had 6 O at 2.03 to 2.13 Å.", "With self-interaction taken out, the study in r²SCAN traps an electron 0.38 eV from the conduction-band bottom, at a charge of 0. Methods can differ by half an eV or more on such a carrier, even on one structure.", "These further numbers aren't settled. A state at a charge of 0 isn't counted, since a carrier is bound less than in r²SCAN with its self-interaction taken out. If it is counted, then by HSE06's own states, at +1 and 0, (+1/0) lies 0.32 eV inside the conduction band.", "No starting structure put a second electron into the first one's distortion, so a state with two may lie lower than any here, which would deepen its level or add one.", "HSE06 often makes so wide a gap too narrow, by a few tenths of an eV or, in the widest, by over 2 eV, so levels may lie further from one edge or both than is given, and one just inside the true gap may be missed."]}, "run_times": {"this_property": ["Our DFT code, r²SCAN single point (10 atoms, 108 k-points): 7 s on 4 vCPUs (AMD EPYC).", "Our DFT code, HSE06 single point with band energies (10 atoms, 4×4×4 k-mesh, bands at 2 k-points): 19 s on 16 vCPUs (AMD EPYC).", "Our DFT code, r²SCAN single point with band energies (10 atoms, 196 k-points, bands at 4 k-points): 9 s on 4 vCPUs (AMD EPYC).", "Our DFT code, r²SCAN DFPT Γ-point phonons, permittivity and Born charges with their ground state (10 atoms, 108 k-points, further k-points of its own for the field's response): 22 s on 16 vCPUs (AMD EPYC).", "pydefect, finite-size charge corrections, 13 runs: 2 to 3 s each on 4 vCPUs, summing to 28 s.", "Its runs, timed or not, include those on the perfect crystal, and the semilocal search for the defect's structures."]}}